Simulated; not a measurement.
{"formula": "Pt3Ga2Sn", "space_group": "P2_1/m", "property": "Bader charges", "method": {"name": "r²SCAN, with Bader's analysis of the density", "program": "our DFT code", "known_error": "In our tests on over 100 crystals, our DFT code's and VASP's mean charges of an element differed by 0.01 e in the median, and by about 0.3 e at most, in perchlorates, where our DFT code's match a calculation with all the electrons."}, "notes": ["Sites are numbered by element in the order of the structure's list, and are given only where an element's atoms differ by 0.05 e or more.", "A Bader charge is not an oxidation state: in a salt it's usually smaller, and in an alloy it also counts how the atoms share the space.", "Our own script averages the atoms' charges, and gives any maximum of the density on a bond between two like atoms of a non-metal or metalloid to those atoms.", "Electrons between the atoms, as in an electride, count as an atom's unless the density has a maximum there.", "The values leave out spin–orbit coupling."], "values": {"mean_charges_e": {"Pt": -0.84, "Ga": 0.8, "Sn": 0.92}, "charges_of_unlike_sites_e": {"Pt1": -0.83, "Pt2": -0.82, "Pt3": -0.88, "Ga1": 0.77, "Ga2": 0.83}, "mean_basin_volumes_Å3": {"Pt": 21.6, "Ga": 12.7, "Sn": 18.5}}, "structure": {"cell": {"a": 6.434, "b": 4.085, "c": 8.288, "beta": 93.32}, "sites": [["Pt", "2e", 0.1798, 0.25, 0.1835], ["Pt", "2e", 0.2003, 0.25, 0.8417], ["Pt", "2e", 0.2657, 0.25, 0.5129], ["Ga", "2e", 0.8074, 0.25, 0.9837], ["Ga", "2e", 0.9019, 0.25, 0.6245], ["Sn", "2e", 0.5762, 0.25, 0.2911]], "relaxed_in": "r²SCAN", "starting_structure": "a calculated one from the Alexandria database"}, "ground_state": {"method": "r²SCAN", "program": "our DFT code", "energy_above_hull_meV_per_atom": 84, "magnetic_order": "none"}, "run_times": {"this_property": ["Our DFT code, r²SCAN single point with Bader charges (12 atoms, 420 k-points): 28 s on 16 vCPUs (Intel Xeon)."]}}